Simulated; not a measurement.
{"formula": "CuInSnS4", "space_group": "Imma", "property": "refractive index and optical absorption", "method": {"name": "r²SCAN by independent particles, moved to HSE06's gap, without excitons, local fields, phonons or spin–orbit coupling", "program": "dft", "known_error": "In our tests on 54 crystals with direct gaps over 1.2 eV, it missed the refractive index measured below the gap by 3% on average, while Abbe numbers were about a quarter too high, and absorption near the edge was often only half the measured."}, "notes": ["The onsets share the error of HSE06's gap. In our tests on 80 compounds of Cu or Ag, HSE06 missed the measured gap by 0.35 eV on average, and was usually too narrow.", "The remaining notes are on the crystal's structure and ground state.", "r²SCAN puts Cu's and Ag's filled d levels too high, so such a compound's gap is typically 0.6 to 1.1 eV too narrow, and can close."], "structure": {"cell": {"a": 7.462, "b": 7.426, "c": 10.51}, "sites": [["Cu", "4e", 0, 0.25, 0.6164], ["In", "4a", 0, 0, 0], ["Sn", "4c", 0.25, 0.25, 0.25], ["S", "8h", 0, 0.0054, 0.2512], ["S", "8i", 0.2446, 0.25, 0.0065]], "relaxed_in": "r²SCAN", "starting_structure": "a calculated one from the Materials Project"}, "values": {"refractive_index_at_long_wavelengths": 2.84, "electronic_permittivity": 8.04, "refractive_index_at_589_nm": 3.08, "refractive_index_at_589_nm_by_polarisation": {"along a": 3.06, "along b": 3.1, "along c": 3.08}, "birefringence_at_long_wavelengths": 0.064, "birefringence_at_589_nm": 0.032, "abbe_number": null, "onset_of_direct_absorption_at_1_per_μm_eV": 1.51, "onset_above_band_gap_eV": 0.19, "onset_of_direct_absorption_at_10_per_μm_eV": 2.11, "direct_absorption_at_589_nm_per_μm": 10, "efficiency_of_an_ideal_solar_cell_0.5_μm_thick_by_direct_absorption_percent": 26.6}, "ground_state": {"method": "r²SCAN", "program": "dft", "energy_above_hull_meV_per_atom": 0, "magnetic_order": "none"}, "notes_on_the_results": {"notes": ["Every transition is moved up by 0.68 eV, which makes the least direct gap 1.50 eV, as in HSE06. The band gap in HSE06 is 1.31 eV, and without phonons nothing is absorbed between the two.", "The transition across r²SCAN's least direct gap, at Γ, is allowed: its Kane energy 2|p|²/m is 2.94 eV, as a mean over polarisations (1.5 along a, 4.0 along b and 3.4 along c). That is summed over the 3 transitions within about 0.03 eV of the lowest.", "The polarisations' onsets lie close together: their spread, from where one reaches 1 per μm to where all do, is 0.03 eV.", "Up to 8 eV, the mean ε₂, smoothed, has peaks of 3.8 at 3.6 eV, 8.6 at 4.8 eV and 11 at 6.4 eV.", "Light of 589 nm lies above the direct gap, so the index there is the real part of a complex one, which we haven't tested and which can change fast with the wavelength. The mean index doesn't rise from 656 nm to 486, where it is 3.12 and 2.95, so it has no Abbe number.", "Sunlight (AM1.5G) offers 35.6 mA/cm² above the band gap of 1.31 eV, of which a film 500 nm thick on a mirror, with no reflection at its front, absorbs 28.6 by direct transitions. With only the radiative loss of a perfect absorber with that gap, a film's efficiency would be 26.6%."]}, "run_times": {"this_property": ["HSE06 single point with band energies (14 atoms, 4×4×4 k-mesh, bands at 2 k-points): 46 s on 16 vCPUs (AMD EPYC).", "r²SCAN single point with independent-particle optics, 2 runs (14 atoms, 5×5×5 k-mesh): 37 s (1 k-point for the optics, 21 empty bands) and 14 min (56 empty bands) on 4 vCPUs (AMD EPYC).", "Together these used 71 vCPU-minutes."]}}